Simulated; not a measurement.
{"formula": "Ba2ZnAl4Si3", "space_group": "P-4m2", "property": "optical response and colour of a metal", "method": {"name": "r²SCAN", "program": "dft", "known_error": "In our tests on 21 metals, its reflectance near 633 nm missed the measured one by 4 percentage points in the median, but by 19 to 28 in copper, TiN and AuAl₂, and in an earlier test by 38 in VN."}, "notes": ["The spectrum is that of independent particles, without local fields or spin–orbit coupling. The free electrons' damping isn't calculated, but taken as 0.1 eV. The transitions between bands are smeared by 0.1 eV, and their lifetimes, which would smooth peaks and dips, are left out.", "A reflectance is a flat surface's at normal incidence, and the colour is that of its mirror reflection in daylight. They and ε are means over polarisations. The film is free-standing and has that mean ε, and the sunlight is AM1.5G. The sphere is far smaller than the wavelength, and a value for a range is a mean over photon energy. The dip is the lowest clear local minimum from 390 to 750 nm, and its place is only rough.", "The lowest plasmon is taken as the first energy at which ε₁ rises through zero with an ε₂ under 2, or under 5 if that zero is sharp. The strongest peak of energy loss can lie far higher. Over 8 eV ε₁ often grazes zero, so the plasmon can be many eV wide, and another zero could have counted. Its energy hasn't been tested against measurement."], "structure": {"cell": {"a": 4.596, "c": 10.339}, "sites": [["Ba", "2g", 0, 0.5, 0.243], ["Zn", "1a", 0, 0, 0], ["Al", "1c", 0.5, 0.5, 0.5], ["Al", "1d", 0, 0, 0.5], ["Al", "2g", 0, 0.5, 0.878], ["Si", "1b", 0.5, 0.5, 0], ["Si", "2g", 0, 0.5, 0.6216]], "relaxed_in": "r²SCAN", "starting_structure": "a calculated one from the Alexandria database"}, "values": {"unscreened_plasma_energy_of_free_electrons_eV": 4.47, "least_unscreened_plasma_energy_over_polarisations_eV": 1.31, "polarisation_of_plasmon_and_onset": "across c", "lowest_plasmon_eV": 12.58, "interband_onset_eV": null, "reflectance_percent": {"450 nm": 54, "550 nm": 55, "633 nm": 57, "650 nm": 57}, "permittivity_at_633_nm": {"ε1": -0.65, "ε2": 22}, "dip_in_reflectance": {"wavelength_nm": 440, "reflectance_percent": 53}, "interband_ε2": {"0.5 eV": 33, "0.75 eV": 31, "1 eV": 29, "1.25 eV": 28, "1.5 eV": 24, "2 eV": 21, "3 eV": 18, "5 eV": 6.0}, "plasmonic_quality_−ε1/ε2_at_633_nm": 0.03, "colour_CIELAB": {"L*": 79, "a*": 0, "b*": 1, "C*": 1}, "sunlight_absorbed_by_an_opaque_piece_percent": 41, "daylight_through_a_10_nm_film_percent": 21, "width_of_hyperbolic_range_eV": 0.15, "absorption_of_a_small_sphere_in_water_um2_per_um3": {"400 to 700 nm": 13, "700 to 1350 nm": 4.5}, "mean_interband_ε2_from_800_to_2500_nm": 29}, "ground_state": {"method": "r²SCAN", "program": "dft", "energy_above_hull_meV_per_atom": 73, "magnetic_order": "none"}, "notes_on_the_results": {"notes": ["The free electrons' plasma energy is 4.47 eV (5.4 across c and 1.3 along c). The plasmon is given for light polarised across c, where the crystal conducts best. With the transitions between bands, the lowest plasmon lies at 12.58 eV, where that polarisation's ε₁ rises through zero and ε₂, with the free electrons' part, is 0.28.", "For light polarised across c, the ε₂ of the transitions between bands is already over 1 at 0.3 eV, the lowest energy that is looked at, so no onset is given. A clear window, in which it stays under 1 just above the plasmon, is looked for only where the plasmon lies under 5 eV.", "At 633 nm, by axis, ε is −3.6 + 21i across c and 5.3 + 25i along c. Depending on the polarisation, it reflects 58% across c and 54% along c, a contrast of 4 points.", "The absorption of a small sphere of it in water has no strong, clear peak between 0.5 and 5 eV, but rises to 72 μm² per μm³ by 5 eV. The sphere's plasmon needs ε₁ near −3.5 and a small ε₂.", "From 0.46 eV to 0.61 eV the crystal is hyperbolic: ε₁ is negative for one polarisation and positive for another, and in both larger in size than ε₂. The loss matters least at 0.52 eV, where ε is −78 + 57i across c and 27 + 25i along c. Its lower end is set by the positive ε₁, and just beyond it ε is 26 + 26i along c. Its upper end is set by the negative ε₁, and just beyond it ε is −49 + 51i across c."]}, "run_times": {"this_property": ["r²SCAN single point with independent-particle optics (10 atoms, 294 k-points, 147-point k-mesh for the optics, 102 bands, k·p interpolation between the k-points): 54 s on 4 vCPUs (AMD EPYC)."]}}